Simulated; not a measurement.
{"formula": "NbPt9Ga2", "space_group": "P4/mmm", "property": "orbital make-up of the electronic states", "method": {"name": "r²SCAN, with Löwdin's projections of the states", "program": "our DFT code", "known_error": "In our tests on 61 crystals, our DFT code and VASP agreed within 0.05 eV on a centre and 1 point on a share nine times in ten, but another choice of orbitals often changes a share by 10 to 60% of itself, and typically moves a centre by 0.1 eV, or by 0.3 for an early metal's d and 0.7 for a metal's p."}, "notes": ["Our DFT code projects the states on free atoms' orbitals, made orthogonal by Löwdin's method, and our own script averages over energy, so counts and shares are approximate.", "A shell's centre is the mean energy of the middle 80% of its filled states, over all its element's atoms, and its marks are the means around their 10% and 90% points. Its count includes its share of the bonds, so a formally empty shell has one too.", "Energies are from the Fermi level, and states are counted down to −12 eV, or −17 for Nb 4d, Ga 4s and Ga 4p. A shell may have gaps between its marks, so its centre is a mean and needn't be a level. Weight in a distant band can pull a mark far out, and the centre too.", "Densities of states are of both spins, and are converged to about 5%, except beside narrow peaks and in dips. Those at the Fermi level are averaged over about 0.1 eV, so beside a steep edge they take in its tail.", "The rest of the states lies in shells that aren't named, such as most elements' outer s, or in no orbital, as between the atoms. Most metals' empty p shells aren't projected on, so their neighbours' counts and shares take in part of that weight.", "These states are calculated without spin–orbit coupling, which would split Pt 5d."], "values": {"filled_shells": {"Nb 4d": {"electrons_per_atom": 4.0, "centre_eV": -4.12, "lower_mark_eV": -6.8, "upper_mark_eV": -1.2}, "Pt 5d": {"electrons_per_atom": 8.9, "centre_eV": -3.7, "lower_mark_eV": -6.3, "upper_mark_eV": -1.2}, "Ga 4s": {"electrons_per_atom": 1.3, "centre_eV": -7.06, "lower_mark_eV": -9.8, "upper_mark_eV": -1.2}, "Ga 4p": {"electrons_per_atom": 2.1, "centre_eV": -5.01, "lower_mark_eV": -8.0, "upper_mark_eV": -1.8}}, "states_at_the_fermi_level_per_eV_per_atom": 0.41, "mean_states_per_eV_per_atom_in_ranges_from_the_fermi_level": {"−1.5 to 0 eV": 0.7, "−0.3 to 0 eV": 0.56, "0 to 0.3 eV": 0.29, "0 to 1.5 eV": 0.56}, "shares_at_the_fermi_level_percent": {"Pt 5d": 87, "Ga 4p": 4, "Nb 4d": 4, "Ga 4s": 2, "the rest": 4}, "states_at_the_fermi_level_per_eV_per_atom_of_its_element": {"Nb 4d": 0.18, "Pt 5d": 0.48, "Ga 4s": 0.04, "Ga 4p": 0.092}}, "structure": {"cell": {"a": 3.94, "c": 11.756}, "sites": [["Nb", "1a", 0, 0, 0], ["Pt", "1c", 0.5, 0.5, 0], ["Pt", "2e", 0, 0.5, 0.5], ["Pt", "2h", 0.5, 0.5, 0.3325], ["Pt", "4i", 0, 0.5, 0.165], ["Ga", "2g", 0, 0, 0.3419]], "relaxed_in": "r²SCAN", "starting_structure": "a calculated one from the Alexandria database"}, "ground_state": {"method": "r²SCAN", "program": "our DFT code", "energy_above_hull_meV_per_atom": 0, "magnetic_order": "none"}, "notes_on_the_results": {"notes": ["Within 1.5 eV of the Fermi level the density of states, per eV and atom and averaged over about 0.1 eV, is highest (1.16) at −1.40 eV. Within 1.5 eV of the Fermi level it is lowest (0.21) at +0.30 eV."]}, "run_times": {"this_property": ["Our DFT code, r²SCAN single point with density of states (12 atoms, 243 k-points, 1,734-point k-mesh for the density of states): 24 s on 16 vCPUs (AMD EPYC)."]}}